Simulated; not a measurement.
{"formula": "Sc8GeSe4S3", "space_group": "R-3m", "property": "plasma frequency and Fermi velocity", "method": {"name": "r²SCAN", "program": "The DFT code and BoltzTraP2 26.3.1", "known_error": "In our tests on 28 metals, its plasma frequencies missed the measured ones by 13% in the median and were mostly too high, most of all in the magnets Fe and FeSn, at 1.7 and 2.6 times the measured."}, "notes": ["BoltzTraP2 interpolated the bands from 1313 irreducible k-points. The sums over the Fermi surface are at 300 K, without spin–orbit coupling. The plasma frequency is Drude's, unscreened. All electrons are taken to have one mean free path λ, which isn't calculated. Correlations that make electrons heavier are left out."], "values": {"plasma_frequency_eV": 3.59, "rms_fermi_velocity_1e5_m_per_s": 4.45, "resistivity_times_mean_free_path_1e-16_ohm_m2": 18.5, "lowest_plasma_frequency_eV": 2.82, "highest_plasma_frequency_eV": 3.91, "resistivity_times_mean_free_path_along_best_axis_1e-16_ohm_m2": 15.7, "resistivity_times_mean_free_path_along_worst_axis_1e-16_ohm_m2": 28.8}, "structure": {"cell": {"a": 7.573, "c": 18.804}, "sites": [["Sc", "6c", 0, 0, 0.2592], ["Sc", "18h", 0.166, 0.834, 0.5905], ["Ge", "3a", 0, 0, 0], ["Se", "3b", 0, 0, 0.5], ["Se", "9d", 0.5, 0, 0.5], ["S", "9e", 0.5, 0, 0]], "relaxed_in": "r²SCAN", "starting_structure": "a calculated one from the Alexandria database"}, "ground_state": {"method": "r²SCAN", "program": "dft", "energy_above_hull_meV_per_atom": 26, "magnetic_order": "none"}, "notes_on_the_results": {"notes": ["The plasma frequency is 3.91 eV in the ab plane and 2.82 along c, with a root mean square of 3.59. On their own k-mesh, these sums have 0.48 states per eV and atom at the Fermi level.", "The resistivity times λ is 15.7 × 10⁻¹⁶ Ω m² in the ab plane and 28.8 along c, with a harmonic mean of 18.5."]}, "run_times": {"this_property": ["r²SCAN single point with band energies, 9 runs (16 atoms, 196 k-points): from 13 s (bands at 32 k-points) to 77 s (bands at 1,313 k-points) on 16 vCPUs (AMD EPYC), summing to 5.6 min.", "BoltzTraP2, band interpolation and Boltzmann transport, 5 runs (16 atoms, 8 bands): from 4 s (85 irreducible k-points) to 18 s (1,313 irreducible k-points) on 4 vCPUs (AMD EPYC), summing to 40 s.", "Together these used 92 vCPU-minutes."]}}